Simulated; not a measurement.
{"material": "amorphous SiO₂/largely crystalline HfO₂ with an oxide layer of 75% Ba and 25% Ga", "family": "dipole layers between amorphous silica and largely crystalline hafnia", "design": {"dopant": "Ba", "codopant": "Ga", "share": 25}, "added_cations_1e14_per_cm2": {"Ba": 5.44, "Ga": 1.81}, "method": "Learned potentials made this structure. NEP89 quenched the two films, and PET-MAD relaxed them, and then, with every mass set to 25 u, melted the middle of the stack at 5000 K, held it at 3200 K for 4.5 ps, cooled it to 1400 K in 9 ps and then to 100 K, and relaxed it. r²SCAN at 500 eV (PAW, Γ point, dipole correction) then relaxed it for up to 12 steps, towards 0.12 eV/Å. Atoms tagged 0 stayed where the potentials put them, and those tagged 2 moved as one body. The undoped stacks' and crystalline oxides' values were calculated beforehand in the DFT code, with the same PAW files. A threshold shift is the vacuum step of a blank, which is the same stack with a layer of HfO₂, less this stack's.", "check_against_measurements": "This method missed its check: for six elements, differences between mean shifts were 0.32 V off, where 0.25 was allowed and predicting no change gives 0.44. That supports a large change's direction, and not its size. The other quantities are unchecked. No measured shift was compared for Ba. No measured shift was compared for Ga.", "limits": "There is no silicon channel, gate metal or fixed charge, and the layer was put at the interface by hand. The potentials have no explicit long-range electrostatics. PET-MAD's energies favour large dipoles more than r²SCAN's do, so it probably exaggerates differences between layers. The slab's free faces can set its gap. The melt's height is fixed by an assumed volume for each oxide, which the added thickness mostly repeats.", "note": "This is one small glass. Its step scatters from glass to glass by 0.6 to 1.2 V, depending on the layer, so only the mean of many is a prediction. A state's shares are as the DFT code divides it among the atoms, and another division would give other shares.", "zero_of_the_shifts": "The blank only adds HfO₂ to HfO₂, which should shift nothing, yet its vacuum step lies 0.26 ± 0.05 V from that of the stack with no layer, for an unknown cause. So the zero of these shifts is unsure by about that much, and those from the blank were mostly more negative than the measured ones.", "threshold_shift_of_all_cells_V": {"mean": -0.986, "standard_error": 0.088, "cells": 128, "mean_from_the_stack_with_no_layer": -0.721}, "r2SCAN": {"vacuum_step_hafnia_less_silica_eV": -0.343, "slab_gap_eV": 4.141, "highest_filled_state_shares": {"Si": 0.0, "O": 0.95, "Hf": 0.03, "Ba": 0.0, "Ga": 0.01}, "lowest_empty_state_shares": {"Si": 0.09, "O": 0.61, "Hf": 0.06, "Ba": 0.23, "Ga": 0.01}, "threshold_shift_V": -1.75, "largest_force_left_eV_per_angstrom": 0.098, "dopants": {"Ba": {"effective_coordination_number": 5.56, "oxygen_bond_angstrom": 2.744, "share_of_its_oxygens_on_Si": 0.61, "share_of_its_oxygens_on_Hf": 0.57}, "Ga": {"effective_coordination_number": 4.86, "oxygen_bond_angstrom": 1.929, "share_of_its_oxygens_on_Si": 0.1, "share_of_its_oxygens_on_Hf": 0.9}}, "Si_O_Si_bridges": 42, "oxygens_on_one_Si": 12, "O_O_bonds": 0}, "structure_from_the_learned_potentials": {"cell_angstrom": [10.5, 10.5, 29.0], "elements": "Si O Si Si Si O O O O Si O O Si O O O O O Si O O Si O O Si Si O Si O Si O O O O Si O O Si O Si O O O Si Si O Si Si Si O Si O O O Si O O O O O O O O Si O O O O O Si O O O Hf Hf Hf Hf Hf Hf O Hf O Hf O O O O O Hf Hf O O O O Hf O O O Hf O O O O O Hf O O O O Hf Hf Hf Hf O O O O O O O O Hf O Hf O O O Hf O O O O Hf O O O O Hf O Hf O O Hf O Ba Ba Ba Ba O O O O O Ba Ga O Ga Ba O O O", "tags": "11110110001110111110001100100110001001000111100100111100011001000011011112122121111121212221122221111212121121221211221111211221112211222222122211111111111111111", "positions_angstrom": [[8.562, 9.186, 11.525], [7.858, 0.131, 11.625], [6.128, 7.487, 11.628], [2.137, 6.903, 9.162], [8.864, 7.868, 6.183], [9.874, 2.759, 13.995], [1.11, 5.618, 9.112], [5.533, 2.681, 6.52], [7.373, 4.471, 5.88], [2.384, 2.802, 8.736], [0.525, 10.084, 14.295], [9.484, 4.077, 10.03], [8.659, 2.922, 15.164], [10.433, 10.126, 8.411], [4.034, 9.946, 10.196], [8.654, 1.327, 9.542], [8.011, 5.958, 9.503], [3.439, 1.851, 9.56], [7.772, 7.539, 9.222], [9.747, 3.645, 5.231], [7.304, 3.575, 8.324], [9.928, 2.061, 5.612], [6.083, 6.084, 12.395], [10.053, 9.218, 12.104], [4.35, 5.27, 8.64], [6.373, 3.944, 7.031], [1.085, 7.483, 13.215], [0.784, 9.171, 7.399], [3.167, 4.187, 8.521], [1.774, 6.389, 12.13], [0.632, 5.238, 11.632], [6.188, 0.344, 5.502], [8.029, 0.079, 7.347], [1.421, 7.861, 8.085], [0.544, 4.527, 10.145], [2.064, 2.247, 7.272], [4.922, 0.519, 7.854], [3.7, 0.485, 14.191], [10.311, 8.581, 6.262], [8.949, 4.845, 6.013], [3.718, 6.763, 8.72], [2.919, 5.6, 12.873], [7.509, 8.187, 12.303], [8.493, 4.563, 8.841], [4.617, 0.738, 9.407], [1.906, 10.106, 6.716], [2.13, 1.106, 6.139], [7.495, 1.437, 10.705], [5.07, 1.144, 6.354], [5.334, 5.141, 7.372], [3.826, 9.629, 11.769], [4.745, 8.298, 12.078], [5.976, 1.218, 10.109], [6.332, 7.735, 9.999], [7.746, 10.481, 5.741], [3.649, 1.097, 5.556], [9.071, 6.394, 5.508], [5.111, 4.916, 9.982], [3.162, 9.499, 14.644], [9.815, 1.931, 7.24], [0.899, 1.515, 5.141], [2.233, 9.565, 12.132], [9.45, 4.824, 7.57], [9.256, 0.728, 8.179], [8.181, 7.773, 7.668], [7.981, 8.925, 5.301], [2.123, 7.241, 10.765], [4.462, 0.31, 12.724], [8.751, 1.072, 5.024], [0.902, 9.157, 13.014], [8.744, 8.554, 10.031], [1.256, 3.098, 9.858], [1.889, 1.048, 20.343], [7.161, 9.081, 23.547], [3.586, 9.57, 16.675], [8.911, 6.497, 22.448], [5.409, 1.245, 22.445], [3.8, 4.886, 19.836], [5.409, 6.495, 22.449], [1.91, 8.977, 20.114], [5.471, 7.259, 18.09], [0.198, 1.0, 18.338], [7.159, 4.801, 19.851], [5.809, 5.827, 16.47], [1.908, 10.376, 23.916], [8.92, 1.09, 20.264], [0.164, 5.088, 21.969], [0.251, 6.269, 18.337], [0.16, 9.084, 23.548], [1.909, 6.495, 22.452], [0.157, 10.338, 21.964], [7.715, 3.882, 17.817], [2.945, 3.387, 18.906], [3.658, 10.333, 21.961], [0.16, 3.832, 23.55], [7.161, 2.358, 22.158], [1.908, 2.682, 23.973], [5.419, 6.316, 20.277], [8.922, 7.625, 18.654], [3.169, 0.63, 17.976], [7.206, 2.329, 14.912], [8.911, 7.933, 23.975], [0.149, 8.722, 18.325], [5.409, 10.374, 23.918], [7.259, 10.354, 19.756], [0.161, 7.614, 22.157], [2.291, 8.019, 16.743], [8.624, 4.586, 15.29], [8.908, 10.374, 23.922], [3.493, 10.361, 19.86], [8.911, 1.246, 22.447], [3.66, 9.082, 23.546], [0.176, 10.16, 19.82], [1.91, 7.935, 23.976], [7.246, 6.276, 18.502], [5.26, 8.539, 16.426], [7.162, 10.332, 21.962], [3.659, 7.608, 22.16], [8.705, 7.077, 16.602], [8.864, 3.718, 20.107], [9.014, 6.3, 20.289], [9.05, 2.342, 18.492], [0.16, 2.366, 22.155], [0.753, 1.571, 14.897], [1.74, 2.371, 16.323], [7.161, 7.608, 22.158], [8.907, 5.124, 23.919], [1.945, 7.537, 18.698], [5.379, 0.599, 20.236], [8.905, 9.094, 20.091], [5.41, 2.682, 23.972], [3.656, 5.081, 21.966], [0.066, 4.938, 19.851], [7.405, 1.046, 18.129], [7.158, 5.082, 21.964], [3.659, 2.359, 22.158], [5.408, 5.123, 23.922], [3.659, 3.83, 23.549], [8.912, 2.683, 23.975], [1.907, 1.247, 22.444], [1.917, 6.013, 20.294], [5.41, 7.933, 23.972], [7.16, 3.83, 23.547], [1.91, 5.125, 23.928], [4.45, 6.895, 14.515], [0.389, 6.177, 15.783], [8.405, 4.785, 12.485], [4.727, 3.594, 11.861], [2.522, 1.564, 13.89], [3.647, 6.187, 18.286], [4.647, 0.766, 15.49], [0.291, 3.523, 18.481], [6.979, 8.764, 18.51], [7.317, 10.295, 15.85], [1.718, 2.19, 18.176], [7.395, 2.793, 11.511], [7.628, 5.465, 16.687], [5.211, 2.773, 17.217], [4.003, 8.734, 18.691], [9.424, 2.011, 16.305], [5.509, 3.763, 19.653]]}, "structure_after_r2SCAN": {"cell_angstrom": [10.5, 10.5, 29.0], "elements": "Si O Si Si Si O O O O Si O O Si O O O O O Si O O Si O O Si Si O Si O Si O O O O Si O O Si O Si O O O Si Si O Si Si Si O Si O O O Si O O O O O O O O Si O O O O O Si O O O Hf Hf Hf Hf Hf Hf O Hf O Hf O O O O O Hf Hf O O O O Hf O O O Hf O O O O O Hf O O O O Hf Hf Hf Hf O O O O O O O O Hf O Hf O O O Hf O O O O Hf O O O O Hf O Hf O O Hf O Ba Ba Ba Ba O O O O O Ba Ga O Ga Ba O O O", "tags": "11110110001110111110001100100110001001000111100100111100011001000011011112122121111121212221122221111212121121221211221111211221112211222222122211111111111111111", "positions_angstrom": [[8.628, 9.149, 11.527], [7.901, 0.082, 11.582], [6.2, 7.416, 11.593], [2.142, 6.896, 9.156], [8.864, 7.868, 6.183], [10.468, 2.685, 13.86], [1.104, 5.618, 9.107], [5.533, 2.681, 6.52], [7.373, 4.471, 5.88], [2.384, 2.802, 8.736], [0.818, 10.069, 14.273], [9.502, 4.072, 10.036], [9.294, 2.865, 15.049], [10.433, 10.126, 8.411], [4.08, 9.879, 10.124], [8.661, 1.335, 9.534], [8.04, 5.944, 9.498], [3.443, 1.836, 9.556], [7.833, 7.525, 9.226], [9.747, 3.645, 5.231], [7.304, 3.575, 8.324], [9.928, 2.061, 5.612], [6.212, 6.003, 12.346], [10.095, 9.232, 12.176], [4.35, 5.27, 8.64], [6.373, 3.944, 7.031], [1.165, 7.471, 13.175], [0.784, 9.171, 7.399], [3.167, 4.187, 8.521], [1.852, 6.36, 12.131], [0.702, 5.216, 11.636], [6.188, 0.344, 5.502], [8.029, 0.079, 7.347], [1.421, 7.861, 8.085], [0.562, 4.523, 10.152], [2.064, 2.247, 7.272], [4.922, 0.519, 7.854], [4.162, 0.439, 14.064], [10.311, 8.581, 6.262], [8.949, 4.845, 6.013], [3.718, 6.763, 8.72], [2.978, 5.582, 12.919], [7.563, 8.149, 12.285], [8.504, 4.547, 8.849], [4.626, 0.719, 9.407], [1.906, 10.106, 6.716], [2.13, 1.106, 6.139], [7.506, 1.404, 10.707], [5.07, 1.144, 6.354], [5.334, 5.141, 7.372], [3.937, 9.526, 11.701], [4.776, 8.147, 12.008], [5.991, 1.213, 10.09], [6.397, 7.741, 9.978], [7.746, 10.481, 5.741], [3.649, 1.097, 5.556], [9.071, 6.394, 5.508], [5.107, 4.921, 9.98], [3.542, 9.508, 14.574], [9.815, 1.931, 7.24], [0.899, 1.515, 5.141], [2.346, 9.533, 12.083], [9.45, 4.824, 7.57], [9.256, 0.728, 8.179], [8.181, 7.773, 7.668], [7.981, 8.925, 5.301], [2.174, 7.202, 10.759], [4.753, 0.17, 12.541], [8.751, 1.072, 5.024], [1.025, 9.136, 12.975], [8.85, 8.489, 10.047], [1.258, 3.09, 9.851], [2.622, 0.941, 20.168], [7.902, 8.959, 23.384], [4.252, 9.504, 16.515], [9.652, 6.375, 22.286], [6.15, 1.123, 22.283], [4.541, 4.788, 19.675], [6.15, 6.372, 22.287], [2.649, 8.865, 19.95], [6.183, 7.184, 17.898], [0.914, 0.883, 18.163], [7.891, 4.724, 19.691], [6.504, 5.777, 16.283], [2.649, 10.254, 23.754], [9.657, 0.975, 20.104], [0.905, 4.966, 21.806], [0.964, 6.159, 18.177], [0.902, 8.961, 23.385], [2.65, 6.373, 22.29], [0.898, 10.215, 21.801], [8.446, 3.819, 17.685], [3.703, 3.288, 18.74], [4.399, 10.21, 21.799], [0.902, 3.709, 23.387], [7.902, 2.236, 21.995], [2.649, 2.56, 23.811], [6.152, 6.219, 20.112], [9.658, 7.523, 18.487], [3.896, 0.546, 17.833], [7.836, 2.279, 14.824], [9.652, 7.81, 23.812], [0.895, 8.613, 18.168], [6.15, 10.251, 23.756], [7.989, 10.249, 19.591], [0.902, 7.492, 21.995], [3.024, 7.86, 16.572], [9.259, 4.525, 15.144], [9.649, 10.252, 23.76], [4.228, 10.246, 19.707], [9.652, 1.124, 22.285], [4.402, 8.959, 23.384], [0.91, 10.05, 19.656], [2.651, 7.813, 23.814], [7.955, 6.21, 18.339], [5.913, 8.466, 16.202], [7.903, 10.209, 21.8], [4.4, 7.485, 21.998], [9.414, 6.996, 16.438], [9.583, 3.618, 19.968], [9.73, 6.197, 20.122], [9.776, 2.25, 18.371], [0.901, 2.243, 21.992], [1.308, 1.522, 14.833], [2.403, 2.285, 16.207], [7.902, 7.486, 21.996], [9.648, 5.001, 23.757], [2.667, 7.416, 18.534], [6.116, 0.49, 20.067], [9.63, 8.984, 19.907], [6.151, 2.559, 23.809], [4.397, 4.958, 21.804], [0.788, 4.841, 19.707], [8.136, 0.951, 17.973], [7.899, 4.96, 21.801], [4.4, 2.236, 21.996], [6.149, 5.001, 23.759], [4.4, 3.708, 23.387], [9.653, 2.56, 23.813], [2.648, 1.125, 22.281], [2.652, 5.901, 20.123], [6.151, 7.81, 23.81], [7.901, 3.707, 23.385], [2.651, 5.002, 23.766], [4.78, 6.74, 14.546], [1.052, 5.983, 15.631], [8.497, 4.706, 12.551], [4.766, 3.515, 11.84], [3.037, 1.574, 13.744], [4.386, 6.088, 18.119], [5.23, 0.671, 15.27], [1.036, 3.401, 18.387], [7.69, 8.696, 18.305], [8.018, 10.152, 15.696], [2.453, 2.086, 18.057], [7.409, 2.75, 11.527], [8.309, 5.403, 16.551], [5.967, 2.596, 17.13], [4.73, 8.648, 18.508], [10.085, 1.992, 16.193], [6.251, 3.678, 19.499]]}, "run_times": ["melt and quench of 2 cells with the learned potential PET-MAD, 64 runs (161 atoms): 2,061 to 5,702 s each on 4 vCPUs (AMD EPYC, Intel Xeon).", "r²SCAN relaxation, 128 runs (161 atoms): 118 to 1,322 s each on 16 vCPUs (AMD EPYC, Intel Xeon).", "HSE06 single point, 4 runs (161 atoms): 533 to 965 s each on 16 vCPUs (AMD EPYC, Intel Xeon)."]}